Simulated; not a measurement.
{"series": "Crystals of Y with 3 ligands bound by 2 N", "what_changes": "the ligands, or the crystal's form", "about": "These values are gathered from the members' own records, and the series may have further members that aren't given here. A pair of members is compared in the methods that have both. The methods disagree on it if two put it in opposite orders, each by more than any stated margin, and it's otherwise too close to tell if one is within that margin. Signs are counted likewise. A percentage is null where the mean size is within the margin. Agreement between methods doesn't show that they're right.", "quantities": [{"quantity": "the static energy of sublimation, in kJ/mol", "methods_and_checks": ["Plane-wave PAW DFT in VASP 6.6.1, at 520 eV, without spin–orbit coupling. rev-vdW-DF2 relaxed the crystal, with its cell and in its starting symmetry unless a mode at Γ proved clearly unstable, and the free molecule. r²SCAN-D4, r²SCAN+rVV10 and, in all but the dearest crystals, PBE0-D4 are single points on those structures. The compound is taken to stay this crystal and to evaporate whole: melting, other crystal forms, the loss of a ligand and decomposition weren't calculated, so a value doesn't show that it can be sublimed. In a check against measurements, rev-vdW-DF2 met our marks for enthalpies and temperatures, but missed our mark for changes between like compounds. They're mostly halides, carbonyls, cyclopentadienyls and β-diketonates, with no amide or alkoxide. Some vibrations, single points and gases' shapes were redone after its first scores. On 69 measured crystals the enthalpy's mean error was 13% in rev-vdW-DF2, 13% in r²SCAN-D4, 19% in r²SCAN+rVV10 and 11% in PBE0-D4, with biases of +8%, +3%, +17% and +3%. Part of that is the measurements', as two of one compound differ by 13% on average, in the 39 that have several. In rev-vdW-DF2 the change between 92 like pairs was off by 14 kJ/mol (81% of its mean size), with the right sign in 40 of the 53 changes of 10 kJ/mol or more. On 29, the kelvins at which a measured pressure is reached were off by 8%, 12%, 8% and 12%, in that order of methods, and the pressures by a mean 1.0, 1.6, 1.0 and 1.7 powers of ten. For the 16 metal-organics, hypothetical packings included, log10 of the calculated pressure over the measured one averaged +1.2, +1.9, +0.1 and +2.4, and 9 M(acac)3's entropies of sublimation were 12 to 20% too high, which r²SCAN+rVV10's high enthalpies offset. Hypothetical packings were off by 24% in 25 enthalpies and 15% in 6 temperatures, in rev-vdW-DF2. The worst temperature, ZrBr4's, was off by -44%."], "members": [{"member": "Y(C8H17N2)3 (C8H17N2 is CC[N-]C(C)=NC(C)(C)C) in P2_1/c, hypothetical, packed as its analogue in COD 4331683", "rev-vdW-DF2": 154.0, "r²SCAN-D4": 135.5, "r²SCAN+rVV10": 160.9, "PBE0-D4": 123.3}, {"member": "Y(iPr-guan)3 (iPr-guan is CC(C)N=C(N(C)C)[N-]C(C)C) in P-1, COD 4306610", "rev-vdW-DF2": 150.9, "r²SCAN-D4": 132.1, "r²SCAN+rVV10": 159.4, "PBE0-D4": 119.3}, {"member": "Y(C12H19N2)3 (C12H19N2 is CC(C)N=C(C#CC1CC1)[N-]C(C)C) in P-1, hypothetical, packed as its analogue in COD 7054823", "rev-vdW-DF2": 204.2, "r²SCAN-D4": 176.4, "r²SCAN+rVV10": 208.3, "PBE0-D4": 165.7}, {"member": "Y(C12H24N3)3 (C12H24N3 is CC(C)N=C([N-]C(C)C)N1CCCCC1) in P-1, hypothetical, packed as its analogue in COD 4131936", "rev-vdW-DF2": 183.6, "r²SCAN-D4": 157.3, "r²SCAN+rVV10": 190.2, "PBE0-D4": 145.6}, {"member": "Y(C13H28N3)3 (C13H28N3 is CC(C)N=C([N-]C(C)C)N(C(C)C)C(C)C) in P2_1/c, hypothetical, packed as its analogue in COD 4131937", "rev-vdW-DF2": 181.6, "r²SCAN-D4": 153.1, "r²SCAN+rVV10": 188.3, "PBE0-D4": 141.3}], "agreement": {"margin": 2.0, "all methods": {"on_each_member's_sign": {"agree": 5, "disagree": 0}, "on_each_pair's_order": {"agree": 8, "disagree": 0, "too_close_to_tell": 2}}, "r²SCAN-D4 against rev-vdW-DF2": {"on_each_member's_sign": {"agree": 5, "disagree": 0}, "on_each_pair's_order": {"agree": 9, "disagree": 0, "too_close_to_tell": 1}, "mean_difference": -24.0, "mean_absolute_difference_as_percent_of_the_mean_size": 13.7, "mean_absolute_difference_in_changes_between_members_as_percent_of_their_mean_size": 21.3}, "r²SCAN+rVV10 against rev-vdW-DF2": {"on_each_member's_sign": {"agree": 5, "disagree": 0}, "on_each_pair's_order": {"agree": 8, "disagree": 0, "too_close_to_tell": 2}, "mean_difference": 6.56, "mean_absolute_difference_as_percent_of_the_mean_size": 3.8, "mean_absolute_difference_in_changes_between_members_as_percent_of_their_mean_size": 6.7}, "PBE0-D4 against rev-vdW-DF2": {"on_each_member's_sign": {"agree": 5, "disagree": 0}, "on_each_pair's_order": {"agree": 9, "disagree": 0, "too_close_to_tell": 1}, "mean_difference": -35.8, "mean_absolute_difference_as_percent_of_the_mean_size": 20.5, "mean_absolute_difference_in_changes_between_members_as_percent_of_their_mean_size": 19.2}}}]}